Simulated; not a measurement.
{"formula": "Y2Ta3Si4", "space_group": "P2_1/c", "property": "electric field gradients and quadrupole couplings", "method": {"name": "r²SCAN", "program": "dft", "known_error": "In our tests on 74 crystals, 83 quadrupole couplings of various elements lay typically 10% from the measured ones, and within 25% four times in five, though small ones can be far off."}, "notes": ["The gradients are for atoms at rest. Vzz is the tensor's principal value of largest size. A coupling is the size of eQVzz/h, for the isotope's tabulated quadrupole moment Q (Stone, IAEA, INDC(NDS)-0833, 2021). A site's number counts its element's sites in the structure's order.", "Spin–orbit coupling is left out, which can move the gradients at and beside Ta. In our tests it moved some heavy elements' by next to nothing, and Bi's in Bi₂Se₃ by over half."], "caution": "Some of these results are doubtful; see the notes after them.", "structure": {"cell": {"a": 7.006, "b": 7.021, "c": 6.865, "beta": 108.8}, "sites": [["Y", "4e", 0.3126, 0.1694, 0.4351], ["Ta", "2a", 0, 0, 0], ["Ta", "4e", 0.2432, 0.6762, 0.2523], ["Si", "4e", 0.0064, 0.1253, 0.6281], ["Si", "4e", 0.4159, 0.5367, 0.6317]], "relaxed_in": "r²SCAN", "starting_structure": "a calculated one from the Alexandria database"}, "values": {"sites": {"Y": {"Vzz_1e21_V_per_m2": -3.23, "asymmetry": 0.91}, "Ta1": {"Vzz_1e21_V_per_m2": 13.1, "asymmetry": 0.48, "Vzz_axis": "at 85° to its shortest bond (to Si)", "isotope": "181Ta", "quadrupole_coupling_size_MHz": 1001, "highest_NQR_line_MHz": 209}, "Ta2": {"Vzz_1e21_V_per_m2": 8.78, "asymmetry": 0.48, "Vzz_axis": "at 42° to its shortest bond (to Si)", "isotope": "181Ta", "quadrupole_coupling_size_MHz": 673, "highest_NQR_line_MHz": 141}, "Si1": {"Vzz_1e21_V_per_m2": 2.5, "asymmetry": 0.48}, "Si2": {"Vzz_1e21_V_per_m2": 2.24, "asymmetry": 0.88}}}, "ground_state": {"method": "r²SCAN", "program": "dft", "energy_above_hull_meV_per_atom": 0, "magnetic_order": "none"}, "notes_on_the_results": {"notes": ["By Löwdin's projections, Ta1's d orbitals hold 4.12 electrons, and dxy + dx²−y² − (dxz + dyz)/2 − dz² is +0.01, with z along the axis of Vzz; Ta2's d orbitals hold 4.23 electrons, and dxy + dx²−y² − (dxz + dyz)/2 − dz² is +0.01, with z along the axis of Vzz. These counts move charge from anions to cations, so they compare only between sites with like neighbours, and to about 0.03 electron. A positive imbalance makes Vzz more positive, but uneven p orbitals, which aren't counted, often outweigh it.", "At Y, Si1 and Si2, a coarser mesh of k-points may change the gradient by up to a quarter, or by 0.04 × 10²¹ V/m² where it is small.", "Where the asymmetry is near 1, Vzz's sign and axis say little."]}, "run_times": {"this_property": ["r²SCAN single point with electric field gradients, 2 runs (18 atoms): 15 s (280 k-points) and 28 s (576 k-points) on 16 vCPUs (AMD EPYC).", "r²SCAN single point (18 atoms, 280 k-points): 27 s on 16 vCPUs (AMD EPYC).", "Together these used 19 vCPU-minutes."]}}